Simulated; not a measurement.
{"formula": "YMg2", "space_group": "Fd-3m", "property": "Bader charges", "method": {"name": "r²SCAN, with Bader's analysis of the density", "program": "our DFT code", "known_error": "In our tests on over 100 crystals, our DFT code's and VASP's mean charges of an element differed by 0.01 e in the median, and by about 0.3 e at most, in perchlorates, where our DFT code's match a calculation with all the electrons."}, "notes": ["A Bader charge is not an oxidation state: in a salt it's usually smaller, and in an alloy it also counts how the atoms share the space.", "Our own script averages the atoms' charges, and gives any maximum of the density on a bond between two like atoms of a non-metal or metalloid to those atoms.", "Electrons between the atoms, as in an electride, count as an atom's unless the density has a maximum there."], "caution": "Some of these results are doubtful; see the notes after them.", "values": {"mean_charges_e": {"Y": 1.15, "Mg": null}, "mean_basin_volumes_Å3": {"Y": 23.6, "Mg": 22.5}, "electrons_outside_the_atoms_per_formula_unit": null}, "structure": {"origin_choice": 2, "cell": {"a": 8.55}, "sites": [["Y", "8a", 0.125, 0.125, 0.125], ["Mg", "16d", 0.5, 0.5, 0.5]], "relaxed_in": "r²SCAN", "starting_structure": "a calculated one from the Open Quantum Materials Database"}, "ground_state": {"method": "r²SCAN", "program": "our DFT code", "energy_above_hull_meV_per_atom": 0, "magnetic_order": "none"}, "notes_on_the_results": {"notes": ["The density has maxima away from the nuclei, whose 0.99 electrons per formula unit belong to no atom.", "Some are so faint that a small change of the density could remove them. Mg has −0.08 e with them and about −0.58 without, so its charge is not settled.", "The basins leave out 12% of the cell, where the density is under 0.001 electrons per bohr³ or belongs to no atom."]}, "run_times": {"this_property": ["Our DFT code, r²SCAN single point with Bader charges (6 atoms, 8×8×8 k-mesh): 14 s on 4 vCPUs (AMD EPYC)."]}}